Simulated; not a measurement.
{"formula": "BaCa2WN4", "space_group": "Pmn2_1", "property": "band gap", "method": {"name": "HSE06, without phonons or spin–orbit coupling, but for the values that name the coupling", "program": "dft", "known_error": "In our tests on 150 semiconductors to which it gave 1 to 4 eV, HSE06 missed the measured gap by 0.3 eV on average, and was up to about 1 eV too narrow in ionic ones."}, "notes": ["The change that spin–orbit coupling makes to the gap is from HSE06 made self-consistent with it.", "Coordinates of k are in the reciprocal axes of the conventional cell."], "structure": {"cell": {"a": 7.958, "b": 6.322, "c": 5.859}, "sites": [["Ba", "2a", 0, 0.1558, 0], ["Ca", "4b", 0.2452, 0.3281, 0.4891], ["W", "2a", 0, 0.8058, 0.4744], ["N", "2a", 0, 0.102, 0.5149], ["N", "2a", 0, 0.766, 0.1588], ["N", "4b", 0.195, 0.6808, 0.5943]], "relaxed_in": "r²SCAN", "starting_structure": "a calculated one from the Alexandria database"}, "values": {"band_gap_eV": 3.56, "gap_type": "indirect", "valence_top_at": "zone-boundary point k = (0, 0.5, 0)", "conduction_bottom_at": "Γ", "least_direct_gap_eV": 3.6, "least_direct_gap_at": "Γ", "band_gap_with_spin_orbit_eV": 3.56, "least_direct_gap_with_spin_orbit_eV": 3.59}, "ground_state": {"method": "r²SCAN", "program": "dft", "energy_above_hull_meV_per_atom": 44, "band_gap_eV": 2.97, "band_gap_with_spin_orbit_eV": 2.96, "magnetic_order": "none"}, "notes_on_the_results": {"notes": ["The remaining notes are on the crystal's structure and ground state.", "The crystal lies 44 meV per atom above another structure of this formula, one from the Materials Project in space group Pbca."]}, "run_times": {"this_property": ["HSE06 single point with band energies, 2 runs (16 atoms): 13 s (3×3×3 k-mesh, bands at 1 k-point) and 23 s (36 k-points, bands at 7 k-points) on 16 vCPUs (AMD EPYC).", "HSE06+SOC single point with band energies (16 atoms, 3×3×3 k-mesh, bands at 1 k-point): 53 s on 32 vCPUs (AMD EPYC).", "Together these used 38 vCPU-minutes."]}}